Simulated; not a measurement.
{"formula": "YPuI4", "space_group": "P2/m", "property": "band gap", "method": {"name": "HSE06, without phonons or spin–orbit coupling", "program": "dft"}, "notes": ["HSE06 exaggerates a metal's splitting of the spins, and can make a half-metal of one that really has no such gap, or no moments.", "The calculation keeps the crystal's symmetry, so it could miss a gap that needs orbitals or charges to order, or atoms to pair.", "The remaining notes are on the crystal's structure and ground state.", "A partly filled 5f shell has several states in r²SCAN, and a calculation can end in one that is up to 0.1 eV per atom above the lowest, with another gap and another ranking of the magnetic orders. In our tests, r²SCAN's volumes for metals with moments on plutonium ran from 6% too small to 10% too large.", "The ground state's moments on plutonium are the spins alone, without the orbital moments that spin–orbit coupling brings. The real moments on plutonium, and their order, may be quite different, and in many such metals they vanish.", "DFT can miss strong correlation in the 5f bands of plutonium, so the real states at the Fermi level may be quite different.", "Without a U, r²SCAN+rVV10 can turn an insulating oxide or halide with moments into a metal.", "r²SCAN+rVV10 can give a metal moments that are too large, or that the real one lacks, and can choose the wrong order."], "caution": "Some of these results are doubtful; see the notes after them.", "values": {"band_gap_eV": 0.0, "gap_of_one_spin_eV": 3.75}, "structure": {"cell": {"a": 7.358, "b": 4.186, "c": 7.286, "beta": 89.49}, "sites": [["Y", "1a", 0, 0, 0], ["Pu", "1e", 0.5, 0.5, 0], ["I", "2m", 0.324, 0, 0.7282], ["I", "2n", 0.158, 0.5, 0.2645]], "relaxed_in": "r²SCAN+rVV10", "starting_structure": "a calculated one from the Alexandria database"}, "ground_state": {"method": "r²SCAN+rVV10", "program": "dft", "energy_above_hull_meV_per_atom": 51, "band_gap_eV": 0.0, "band_gap_with_spin_orbit_eV": 0.0, "magnetic_order": "ferromagnetic", "kind_of_order_is_decided_in_this_method": false}, "notes_on_the_results": {"notes": ["It is a half-metal in HSE06: the minority spin has a gap of 3.75 eV, with the Fermi level about 3.6 eV above the gap's lower edge.", "In r²SCAN+rVV10 it isn't a half-metal.", "The remaining notes are on the crystal's structure and ground state.", "The magnetic order is undecided, since the lowest states are too close to rank with confidence."], "on_the_method": {"known_error": "In our tests HSE06 and r²SCAN disagreed on which magnets are half-metals, as on Co₂MnSi and Co₂FeSi, and we have no test of one spin's gap against measurement."}}, "run_times": {"this_property": ["HSE06 single point with band energies, 3 runs (6 atoms, 72 k-points, bands at 9 k-points, spin-polarised): 9.1 to 39 min each on 16 vCPUs (Intel Xeon), summing to 63 min.", "PBEsol+U single point, 3 runs (6 atoms, 12 k-points, spin-polarised): 14 s to 2.4 min each on 4 vCPUs (Intel Xeon), summing to 3.0 min.", "PBEsol+U search for the lowest filling of the orbitals (6 atoms, 12 k-points, spin-polarised, light settings): 99 s on 4 vCPUs (Intel Xeon).", "HSE06 single point with band energies, with its SCF unconverged, 3 runs (6 atoms, 72 k-points, bands at 9 k-points, spin-polarised): 94 s to 3.6 min each on 16 vCPUs (Intel Xeon), summing to 7.4 min.", "Together these used 19 vCPU-hours."]}}